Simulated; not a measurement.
{"formula": "BaInCr2O8", "space_group": "P-3", "property": "relaxed structure and formation energy", "method": {"name": "r²SCAN+U (U = 1 eV on Cr)", "program": "dft", "known_error": "On oxides and halides with a U in our tests, it missed measured formation enthalpies by 0.03 eV per atom and volumes by 1% on average. Its competing phases and elements may have used any of our builds. Put on one zero, their energies agreed within 0.13 meV per atom in nine of ten, but about one magnetic run in fifty ended in another state."}, "notes": ["A learned potential took the relaxation's first steps, and DFT finished it. No distortion of lower symmetry was looked for, except any that an order of spins or orbitals brings, so the crystal may be unstable against one.", "The hull is built from a list of measured and predicted phases of these elements, in the same method. Most of those were relaxed by a learned potential and then loosely by DFT, which in a few left the potential's cell as it was.", "The energies of the metals with a U, and of O₂, F₂ and Cl₂, each have a shift that is fitted to measured formation enthalpies.", "The states at the Fermi level are averaged over about 0.1 eV.", "A label such as O1 counts that element's sites, in the structure's order.", "The formation energy is relative to bcc Ba, tetragonal In, Cr's fitted energy and O₂'s fitted energy.", "Our list of phases has no other structure of this formula, so none was compared.", "r²SCAN+U can choose the wrong magnetic order, or give one to a crystal that really has none."], "caution": "Some of these results are doubtful; see the notes after them.", "structure": {"cell": {"a": 5.291, "c": 7.578}, "sites": [["Ba", "1a", 0, 0, 0], ["In", "1b", 0, 0, 0.5], ["Cr", "2d", "1/3", "2/3", 0.2524], ["O", "2d", "1/3", "2/3", 0.037], ["O", "6g", 0.0699, 0.3371, 0.318]], "relaxed_in": "r²SCAN+U (U = 1 eV on Cr)", "before_relaxation": {"source": "a calculated one from the Alexandria database", "space_group": "P-3", "cell": {"a": 5.445, "c": 7.66}, "sites": [["Ba", "1a", 0, 0, 0], ["In", "1b", 0, 0, 0.5], ["Cr", "2d", "1/3", "2/3", 0.2501], ["O", "2d", "1/3", "2/3", 0.0334], ["O", "6g", 0.085, 0.3349, 0.3153]]}}, "values": {"formation_energy_eV_per_atom": -2.094, "energy_above_hull_meV_per_atom": 86, "band_gap_eV": 0.0, "states_at_fermi_level_per_eV_per_atom": 0.42, "unenhanced_sommerfeld_coefficient_mJ_per_K2_per_mol_of_atoms": 0.98, "density_g_per_cm3": 4.38, "volume_Å3_per_atom": 15.31, "magnetic_order": "ferromagnetic", "kind_of_order_is_decided_in_this_method": true, "net_moment_μB_per_formula_unit": 1.0, "dimensions_of_bonding": 3, "is_polar": false, "nearest_neighbours_Å": {"Cr–O": 1.63, "In–O": 2.14, "Ba–O": 2.91}, "neighbours": {"Ba": "12 O (6 at 2.91 and 6 at 3.07 Å) [BaO₁₂ cuboctahedron]", "In": "6 O at 2.14 Å [InO₆ octahedron, angles 83 to 97°]", "Cr": "4 O (1 at 1.63 and 3 at 1.67 Å) [CrO₄ tetrahedron]", "O1": "1 Cr at 1.63 Å and 3 Ba at 3.07 Å", "O2": "1 Cr at 1.67 Å, 1 In at 2.14 Å (Cr–O–In 140°) and 1 Ba at 2.91 Å"}, "shortest_distances_of_other_pairs_Å": {"In–Cr": 3.58, "Ba–Cr": 3.6, "Ba–In": 3.79}, "lowest_mixture_of_other_formulas": [{"formula": "BaCrO4", "space_group": "Pnma", "share_of_atoms": 0.5, "formation_energy_eV_per_atom": -2.51, "structure_is_from": "the Materials Project"}, {"formula": "Cr5O12", "space_group": "Pbcn", "share_of_atoms": 0.283, "formation_energy_eV_per_atom": -1.84, "structure_is_from": "the Materials Project"}, {"formula": "In2O3", "space_group": "Ia-3", "share_of_atoms": 0.208, "formation_energy_eV_per_atom": -1.94, "structure_is_from": "the Materials Project"}, {"formula": "O2", "share_of_atoms": 0.008}], "energy_above_that_mixture_meV_per_atom": 86}, "notes_on_the_results": {"notes": ["Through its 12 O, Ba shares faces with 2 In, and edges with 6 Ba and 6 Cr. Through its 6 O, In shares faces with 2 Ba, and corners with 6 Cr. Through its 4 O, Cr shares edges with 3 Ba, and corners with 3 In.", "In its magnetic order, a distortion strains the crystal by up to 0.9% and shifts atoms by up to 0.09 Å, which is averaged out in the structure that is given.", "Occupations of the d shells' natural orbitals, out of 1 for each spin, with U = 1 eV on Cr: Cr, majority 0.71, 0.44 × 2, 0.43, 0.41 and minority 0.41 × 2, 0.40, 0.37, 0.33.", "The electrons with a U may settle in several states, and this is the lowest that a search found in this cell.", "Its Fermi level lies about 0.3 eV above a gap of about 2.4 eV, with 1 electron between them for every 12 atoms.", "The crystal comes out as a metal with its U, which suits insulators: a U favours moments, and an order of charges or orbitals that would open a gap can be missed."]}, "run_times": {"relaxation_and_ground_state": ["The learned potential PET-OMat, first guess at the structure, which DFT may not use (12 atoms): 14 s on 4 vCPUs (AMD EPYC).", "r²SCAN+U single point, 2 runs (12 atoms, 48 k-points, spin-polarised): 21 to 23 s each on 4 vCPUs (AMD EPYC).", "r²SCAN+U search for the lowest filling of the orbitals, 3 runs (12 atoms, 18 k-points, spin-polarised, light settings): 11 s to 3.1 min each on 4 vCPUs (AMD EPYC), summing to 5.0 min.", "r²SCAN+U single point, 4 runs (12 atoms, spin-polarised): from 15 s (32 k-points, light settings) to 74 s (48 k-points) on 4 vCPUs (AMD EPYC), summing to 2.0 min.", "r²SCAN+U single point, 28 runs: from 9 s (12 atoms, 75 k-points, spin-polarised) to 29 s (24 atoms, 96 k-points, spin-polarised, light settings) on 16 vCPUs (AMD EPYC), summing to 9.3 min.", "r²SCAN+U relaxation, 5 runs (spin-polarised): from 47 s (12 atoms, 224 k-points, 5 steps) to 2.9 min (24 atoms, 300 k-points, 7 steps) on 16 vCPUs (AMD EPYC), summing to 7.8 min.", "r²SCAN+U single point with band energies, 2 runs (12 atoms, 600 k-points, spin-polarised): 58 s (bands at 67 k-points) and 81 s (bands at 686 k-points) on 16 vCPUs (AMD EPYC).", "Together these used 5.7 vCPU-hours."]}}